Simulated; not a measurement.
{"formula": "Fe5Ni2Ir", "space_group": "I4/mmm", "property": "optical response and colour of a metal", "method": {"name": "r²SCAN", "program": "dft", "known_error": "In our tests on 21 metals, its reflectance near 633 nm missed the measured one by 4 percentage points in the median, but by 19 to 28 in copper, TiN and AuAl₂, and in an earlier test by 38 in VN."}, "notes": ["The spectrum is that of independent particles, without local fields or spin–orbit coupling. The free electrons' damping isn't calculated, but taken as 0.1 eV. The transitions between bands are smeared by 0.1 eV, and their lifetimes, which would smooth peaks and dips, are left out.", "A reflectance is a flat surface's at normal incidence, and the colour is that of its mirror reflection in daylight. They and ε are means over polarisations. The film is free-standing and has that mean ε, and the sunlight is AM1.5G. The sphere is far smaller than the wavelength, and a value for a range is a mean over photon energy. The dip is the lowest clear local minimum from 390 to 750 nm, and its place is only rough.", "These are the figures of the magnetic order that is given, and can change much with that order. The plasma energy and colour can be far off if the moments are false.", "The lowest plasmon is taken as the first energy at which ε₁ rises through zero with an ε₂ under 2, or under 5 if that zero is sharp. The strongest peak of energy loss can lie far higher. Over 8 eV ε₁ often grazes zero, so the plasmon can be many eV wide, and another zero could have counted. Its energy hasn't been tested against measurement.", "The remaining notes are on the crystal's structure and ground state.", "r²SCAN puts the magnetic metals Cr, Fe and Co too low in energy beside many of their compounds, so one that has been made can seem unstable, most of all where that element is among its competing phases.", "The magnetic orders were compared without spin–orbit coupling, which is strong on Ir, and can change which is lowest.", "r²SCAN can give a metal moments that are too large, or that the real one lacks, and can choose the wrong order."], "caution": "The crystal's structure or ground state is in some doubt; see the notes after the results.", "structure": {"cell": {"a": 5.578, "c": 6.261}, "sites": [["Fe", "2a", 0, 0, 0], ["Fe", "8f", 0.25, 0.25, 0.25], ["Ni", "4c", 0, 0.5, 0], ["Ir", "2b", 0, 0, 0.5]], "relaxed_in": "r²SCAN", "starting_structure": "a calculated one from the Alexandria database"}, "values": {"unscreened_plasma_energy_of_free_electrons_eV": 5.35, "least_unscreened_plasma_energy_over_polarisations_eV": 5.22, "polarisation_of_plasmon_and_onset": "none, as they are those of the mean ε", "lowest_plasmon_eV": 14.19, "interband_onset_eV": null, "reflectance_percent": {"450 nm": 51, "550 nm": 56, "633 nm": 57, "650 nm": 57}, "permittivity_at_633_nm": {"ε1": -2.1, "ε2": 21}, "dip_in_reflectance": {"wavelength_nm": 430, "reflectance_percent": 50}, "interband_ε2": {"0.5 eV": 64, "0.75 eV": 55, "1 eV": 40, "1.25 eV": 27, "1.5 eV": 22, "2 eV": 21, "3 eV": 18, "5 eV": 6.4}, "plasmonic_quality_−ε1/ε2_at_633_nm": 0.1, "colour_CIELAB": {"L*": 79, "a*": 0, "b*": 4, "C*": 4}, "sunlight_absorbed_by_an_opaque_piece_percent": 37, "daylight_through_a_10_nm_film_percent": 22, "width_of_hyperbolic_range_eV": 0.0, "absorption_of_a_small_sphere_in_water_um2_per_um3": {"400 to 700 nm": 14, "700 to 1350 nm": 5.1}, "mean_interband_ε2_from_800_to_2500_nm": 40}, "ground_state": {"method": "r²SCAN", "program": "dft", "energy_above_hull_meV_per_atom": 64, "magnetic_order": "ferromagnetic"}, "notes_on_the_results": {"notes": ["The free electrons' plasma energy is 5.35 eV (5.2 across c and 5.6 along c). The mean ε₁ first rises through zero at 2.81 eV, but with an ε₂ of 16 that is too damped to count as a plasmon. The lowest zero that is sharp, or has little loss, is the plasmon at 14.19 eV.", "The mean ε₂ of the transitions between bands is already over 1 at 0.3 eV, the lowest energy that is looked at, so no onset is given. A clear window, in which it stays under 1 just above the plasmon, is looked for only where the plasmon lies under 5 eV.", "At 633 nm, depending on the polarisation, it reflects 58% across c and 54% along c, a contrast of 3 points by the unrounded values.", "The absorption of a small sphere of it in water has no strong, clear peak between 0.5 and 5 eV, but rises to 83 μm² per μm³ by 5 eV. The sphere's plasmon needs ε₁ near −3.5 and a small ε₂.", "From 7.15 eV to 7.59 eV, ε₁ is negative for one polarisation and positive for another, and that is the widest of several such stretches. But to count as hyperbolic it has to be larger in size than ε₂ in both, and no such range is 0.05 eV wide. Within that stretch it comes nearest at 7.48 eV, where ε is −0.25 + 3.5i across c and 0.29 + 4.1i along c.", "The remaining notes are on the crystal's structure and ground state.", "The crystal's relaxation moved far from the starting structure."]}, "run_times": {"this_property": ["r²SCAN single point with independent-particle optics (8 atoms, 10×10×10 k-mesh, 149 bands, k·p interpolation between the k-points, spin-polarised): 6.0 min on 4 vCPUs (Intel Xeon)."]}}